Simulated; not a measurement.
{"material": "amorphous SiO₂/largely crystalline HfO₂ with an oxide layer of 50% Lu and 50% Pa", "family": "dipole layers between amorphous silica and largely crystalline hafnia", "design": {"dopant": "Lu", "codopant": "Pa", "share": 50}, "added_cations_1e14_per_cm2": {"Lu": 3.63, "Pa": 3.63}, "method": "Learned potentials made this structure. NEP89 quenched the two films, and PET-MAD relaxed them, and then, with every mass set to 25 u, melted the middle of the stack at 5000 K, held it at 3200 K for 4.5 ps, cooled it to 1400 K in 9 ps and then to 100 K, and relaxed it. r²SCAN at 500 eV (PAW, Γ point, dipole correction) then relaxed it for up to 12 steps, towards 0.12 eV/Å. Atoms tagged 0 stayed where the potentials put them, and those tagged 2 moved as one body. The undoped stacks' and crystalline oxides' values were calculated beforehand in the DFT code, with the same PAW files. A threshold shift is the vacuum step of a blank, which is the same stack with a layer of HfO₂, less this stack's.", "check_against_measurements": "This method missed its check: for six elements, differences between mean shifts were 0.32 V off, where 0.25 was allowed and predicting no change gives 0.44. That supports a large change's direction, and not its size. The other quantities are unchecked. No measured shift was compared for Lu. No measured shift was compared for Pa.", "limits": "There is no silicon channel, gate metal or fixed charge, and the layer was put at the interface by hand. The potentials have no explicit long-range electrostatics. PET-MAD's energies favour large dipoles more than r²SCAN's do, so it probably exaggerates differences between layers. The slab's free faces can set its gap. The melt's height is fixed by an assumed volume for each oxide, which the added thickness mostly repeats.", "note": "This is one small glass. Its step scatters from glass to glass by 0.6 to 1.2 V, depending on the layer, so only the mean of many is a prediction. A state's shares are as the DFT code divides it among the atoms, and another division would give other shares.", "zero_of_the_shifts": "The blank only adds HfO₂ to HfO₂, which should shift nothing, yet its vacuum step lies 0.26 ± 0.05 V from that of the stack with no layer, for an unknown cause. So the zero of these shifts is unsure by about that much, and those from the blank were mostly more negative than the measured ones.", "threshold_shift_of_all_cells_V": {"mean": 0.011, "standard_error": 0.061, "cells": 128, "mean_from_the_stack_with_no_layer": 0.276}, "r2SCAN": {"vacuum_step_hafnia_less_silica_eV": -1.025, "slab_gap_eV": 3.106, "highest_filled_state_shares": {"Si": 0.0, "O": 0.95, "Hf": 0.05, "Pa": 0.0, "Lu": 0.0}, "lowest_empty_state_shares": {"Si": 0.0, "O": 0.14, "Hf": 0.01, "Pa": 0.85, "Lu": 0.0}, "threshold_shift_V": -0.591, "largest_force_left_eV_per_angstrom": 0.08, "dopants": {"Lu": {"effective_coordination_number": 5.2, "oxygen_bond_angstrom": 2.215, "share_of_its_oxygens_on_Si": 0.42, "share_of_its_oxygens_on_Hf": 0.37}, "Pa": {"effective_coordination_number": 5.27, "oxygen_bond_angstrom": 2.183, "share_of_its_oxygens_on_Si": 0.16, "share_of_its_oxygens_on_Hf": 0.53}}, "Si_O_Si_bridges": 44, "oxygens_on_one_Si": 8, "O_O_bonds": 0}, "structure_from_the_learned_potentials": {"cell_angstrom": [10.5, 10.5, 29.0], "elements": "Si O Si O O O O O O Si O O O O Si Si O Si O Si O O O O Si O Si Si O O Si O O Si Si Si O O O Si O Si O O O Si Si Si Si O O O O O O O O O O O Si Si O O Si O O Si O O O O Hf O O O O O O O O O O O Hf Hf Hf O Hf O O O O O Hf Hf O O Hf O Hf O O O Hf O O O O Hf Hf O O Hf O O O O Hf Hf O O Hf Hf O O Hf O O Hf O O O Hf Hf O O O Hf O Hf O Hf O O O O Pa O O O O Pa O O O O O Lu Pa Lu O Lu O Lu O Pa O", "tags": "111010101100101011100001100001100000100110101101111001101110001000011100111121222112111212221112212122221211222122212111211211122111122112212222111111111111111111111111", "positions_angstrom": [[5.374, 8.168, 11.686], [0.016, 0.995, 10.215], [2.494, 8.952, 11.199], [9.895, 1.526, 5.988], [4.876, 6.098, 17.659], [2.95, 8.216, 5.266], [9.428, 1.569, 17.891], [3.954, 6.67, 8.69], [9.106, 2.584, 11.785], [9.894, 1.178, 11.709], [7.539, 0.433, 5.219], [5.524, 9.154, 5.191], [1.624, 7.538, 11.405], [8.316, 4.594, 7.631], [7.768, 9.365, 11.234], [4.426, 3.384, 8.513], [2.966, 2.688, 12.664], [7.234, 4.542, 8.817], [1.855, 2.75, 10.276], [0.412, 2.685, 6.531], [1.203, 8.597, 7.177], [1.874, 0.763, 8.155], [1.94, 2.366, 6.114], [7.467, 5.972, 9.602], [8.339, 6.21, 10.955], [10.326, 4.081, 5.966], [7.068, 9.426, 5.661], [8.041, 10.284, 8.26], [0.317, 2.795, 8.159], [5.406, 8.201, 10.035], [3.045, 3.449, 11.179], [9.375, 7.399, 7.211], [2.1, 6.208, 6.76], [9.219, 7.242, 5.594], [4.06, 9.236, 5.92], [2.875, 1.327, 6.965], [1.978, 10.292, 11.81], [3.12, 4.274, 8.185], [8.546, 5.795, 5.268], [7.731, 3.439, 11.572], [6.372, 9.406, 12.045], [1.636, 7.568, 5.987], [8.169, 7.787, 11.356], [5.764, 4.244, 8.16], [7.519, 3.428, 9.95], [2.508, 3.197, 14.21], [8.265, 1.59, 6.096], [4.207, 8.235, 8.928], [0.641, 6.863, 10.286], [4.337, 3.15, 10.154], [7.643, 10.001, 9.769], [0.289, 7.352, 5.061], [3.415, 0.221, 5.921], [9.944, 5.984, 10.867], [2.953, 8.981, 9.653], [9.588, 9.929, 7.925], [7.902, 5.051, 12.017], [5.522, 6.852, 12.594], [8.8, 10.372, 11.99], [7.849, 1.303, 7.675], [10.303, 8.498, 7.974], [2.657, 5.803, 8.234], [1.438, 5.954, 9.256], [7.112, 9.356, 7.293], [8.732, 4.411, 6.087], [4.313, 8.902, 7.471], [8.168, 8.371, 5.059], [1.058, 1.805, 9.227], [7.693, 1.444, 15.193], [10.484, 8.137, 9.528], [4.19, 2.051, 7.611], [7.878, 3.098, 5.595], [0.552, 5.769, 15.625], [4.923, 0.431, 14.112], [9.246, 6.767, 19.256], [6.867, 10.358, 17.412], [0.729, 4.263, 23.94], [1.105, 3.021, 19.503], [4.23, 4.263, 23.94], [0.73, 9.512, 23.94], [9.482, 1.854, 21.931], [10.16, 5.137, 17.316], [2.71, 6.312, 15.17], [7.73, 9.511, 23.939], [0.081, 10.466, 17.403], [0.763, 6.773, 18.792], [6.096, 10.092, 19.357], [4.231, 9.511, 23.94], [2.275, 9.624, 19.826], [5.981, 9.829, 22.12], [5.978, 1.856, 21.931], [9.481, 9.828, 22.119], [9.383, 6.276, 14.708], [4.215, 10.353, 20.245], [7.297, 1.846, 17.193], [2.479, 8.361, 23.511], [4.227, 7.071, 23.878], [5.232, 7.666, 15.346], [9.481, 3.112, 23.513], [1.901, 10.356, 18.056], [4.231, 5.696, 22.41], [7.732, 4.262, 23.941], [7.733, 7.07, 23.881], [4.232, 1.822, 23.887], [9.054, 8.716, 20.088], [2.48, 4.581, 22.122], [4.408, 3.512, 19.044], [1.892, 8.434, 13.848], [9.481, 4.576, 22.118], [5.981, 3.111, 23.514], [9.481, 8.361, 23.511], [5.056, 8.677, 18.142], [0.73, 7.07, 23.884], [4.232, 0.449, 22.414], [2.474, 7.107, 21.926], [6.853, 3.815, 17.752], [0.731, 1.821, 23.886], [6.373, 4.697, 15.082], [8.369, 5.273, 18.267], [6.245, 3.436, 19.874], [2.482, 1.859, 21.932], [7.54, 8.886, 14.761], [9.939, 2.151, 19.826], [2.48, 3.113, 23.515], [0.618, 8.376, 20.094], [2.303, 5.339, 17.994], [2.576, 4.36, 19.674], [5.982, 4.579, 22.122], [5.981, 7.104, 21.928], [5.47, 6.93, 19.409], [6.85, 5.497, 19.768], [6.391, 1.637, 19.092], [8.432, 3.503, 19.703], [7.732, 0.446, 22.413], [0.73, 5.698, 22.41], [7.966, 0.052, 20.328], [4.14, 5.756, 20.365], [7.73, 1.82, 23.882], [0.732, 0.449, 22.414], [2.723, 7.825, 18.928], [7.733, 5.696, 22.411], [9.484, 7.104, 21.928], [5.98, 8.362, 23.51], [2.482, 9.833, 22.123], [3.91, 3.738, 14.838], [1.018, 5.552, 20.323], [6.568, 2.793, 12.404], [3.338, 7.489, 16.836], [7.561, 6.488, 16.9], [0.601, 0.44, 20.319], [2.968, 4.997, 11.633], [3.406, 9.574, 15.885], [7.208, 6.58, 14.861], [1.035, 7.438, 16.8], [7.004, 8.286, 19.803], [5.459, 2.012, 16.387], [3.826, 8.534, 12.089], [1.293, 4.244, 14.438], [3.264, 6.525, 13.081], [2.09, 10.346, 14.118], [8.898, 0.012, 14.282], [0.092, 10.185, 15.465], [5.685, 2.51, 14.232], [0.104, 0.968, 13.135], [4.825, 4.091, 16.847], [2.189, 1.765, 14.942], [5.596, 9.814, 15.672], [9.435, 9.197, 18.219]]}, "structure_after_r2SCAN": {"cell_angstrom": [10.5, 10.5, 29.0], "elements": "Si O Si O O O O O O Si O O O O Si Si O Si O Si O O O O Si O Si Si O O Si O O Si Si Si O O O Si O Si O O O Si Si Si Si O O O O O O O O O O O Si Si O O Si O O Si O O O O Hf O O O O O O O O O O O Hf Hf Hf O Hf O O O O O Hf Hf O O Hf O Hf O O O Hf O O O O Hf Hf O O Hf O O O O Hf Hf O O Hf Hf O O Hf O O Hf O O O Hf Hf O O O Hf O Hf O Hf O O O O Pa O O O O Pa O O O O O Lu Pa Lu O Lu O Lu O Pa O", "tags": "111010101100101011100001100001100000100110101101111001101110001000011100111121222112111212221112212122221211222122212111211211122111122112212222111111111111111111111111", "positions_angstrom": [[5.402, 8.134, 11.609], [0.016, 0.955, 10.188], [2.497, 8.882, 11.166], [9.895, 1.526, 5.988], [4.869, 6.027, 17.476], [2.95, 8.216, 5.266], [9.414, 1.538, 17.68], [3.954, 6.67, 8.69], [9.146, 2.556, 11.76], [9.92, 1.143, 11.691], [7.539, 0.433, 5.219], [5.524, 9.154, 5.191], [1.63, 7.473, 11.377], [8.316, 4.594, 7.631], [7.778, 9.334, 11.211], [4.426, 3.384, 8.513], [2.976, 2.559, 12.601], [7.234, 4.533, 8.81], [1.853, 2.716, 10.256], [0.412, 2.685, 6.531], [1.203, 8.597, 7.177], [1.874, 0.763, 8.155], [1.94, 2.366, 6.114], [7.444, 5.96, 9.599], [8.33, 6.174, 10.942], [10.326, 4.081, 5.966], [7.068, 9.426, 5.661], [8.041, 10.284, 8.26], [0.317, 2.795, 8.159], [5.44, 8.221, 9.969], [3.055, 3.373, 11.152], [9.375, 7.399, 7.211], [2.1, 6.208, 6.76], [9.219, 7.242, 5.594], [4.06, 9.236, 5.92], [2.875, 1.327, 6.965], [1.999, 10.226, 11.782], [3.12, 4.274, 8.185], [8.546, 5.795, 5.268], [7.764, 3.393, 11.53], [6.377, 9.375, 12.01], [1.636, 7.568, 5.987], [8.189, 7.758, 11.343], [5.764, 4.244, 8.16], [7.565, 3.409, 9.912], [2.493, 3.052, 14.137], [8.265, 1.59, 6.096], [4.209, 8.231, 8.91], [0.623, 6.825, 10.265], [4.347, 3.103, 10.138], [7.64, 9.992, 9.762], [0.289, 7.352, 5.061], [3.415, 0.221, 5.921], [9.932, 5.94, 10.848], [2.936, 8.941, 9.621], [9.588, 9.929, 7.925], [7.9, 5.005, 12.002], [5.575, 6.786, 12.461], [8.819, 10.33, 11.959], [7.849, 1.303, 7.675], [10.303, 8.498, 7.974], [2.657, 5.803, 8.234], [1.423, 5.923, 9.237], [7.112, 9.356, 7.293], [8.732, 4.411, 6.087], [4.313, 8.902, 7.471], [8.168, 8.371, 5.059], [1.047, 1.784, 9.213], [7.64, 1.261, 15.039], [10.479, 8.116, 9.524], [4.19, 2.051, 7.611], [7.878, 3.098, 5.595], [0.552, 5.61, 15.484], [4.849, 0.312, 14.017], [9.241, 6.721, 19.026], [6.908, 10.275, 17.262], [0.709, 4.207, 23.701], [1.093, 2.941, 19.272], [4.211, 4.208, 23.701], [0.71, 9.457, 23.702], [9.462, 1.798, 21.692], [10.158, 4.992, 17.161], [2.734, 6.087, 15.04], [7.71, 9.456, 23.701], [0.134, 10.457, 17.27], [0.758, 6.709, 18.596], [6.096, 10.02, 19.171], [4.212, 9.456, 23.701], [2.286, 9.519, 19.619], [5.961, 9.773, 21.882], [5.959, 1.8, 21.692], [9.462, 9.773, 21.881], [9.398, 6.142, 14.554], [4.205, 10.278, 20.031], [7.31, 1.769, 17.053], [2.46, 8.306, 23.272], [4.207, 7.016, 23.639], [5.261, 7.56, 15.196], [9.462, 3.056, 23.274], [1.964, 10.269, 17.86], [4.211, 5.641, 22.171], [7.713, 4.207, 23.702], [7.713, 7.014, 23.642], [4.212, 1.766, 23.648], [9.067, 8.664, 19.867], [2.46, 4.525, 21.883], [4.406, 3.428, 18.871], [2.0, 8.331, 13.808], [9.462, 4.52, 21.879], [5.961, 3.056, 23.275], [9.462, 8.305, 23.273], [5.07, 8.61, 17.926], [0.711, 7.014, 23.646], [4.212, 0.394, 22.176], [2.455, 7.052, 21.688], [6.851, 3.735, 17.586], [0.712, 1.766, 23.647], [6.351, 4.59, 14.912], [8.381, 5.182, 18.106], [6.228, 3.362, 19.718], [2.463, 1.804, 21.693], [7.532, 8.767, 14.644], [9.923, 2.099, 19.614], [2.461, 3.058, 23.276], [0.621, 8.297, 19.898], [2.316, 5.241, 17.776], [2.566, 4.279, 19.456], [5.962, 4.524, 21.883], [5.962, 7.049, 21.69], [5.484, 6.864, 19.209], [6.863, 5.438, 19.601], [6.379, 1.567, 18.92], [8.412, 3.436, 19.529], [7.712, 0.391, 22.174], [0.71, 5.643, 22.172], [7.969, 0.001, 20.1], [4.135, 5.682, 20.136], [7.711, 1.764, 23.644], [0.712, 0.393, 22.175], [2.734, 7.73, 18.714], [7.713, 5.64, 22.172], [9.464, 7.049, 21.69], [5.961, 8.306, 23.271], [2.462, 9.777, 21.884], [3.895, 3.594, 14.742], [1.003, 5.465, 20.097], [6.588, 2.704, 12.303], [3.331, 7.37, 16.636], [7.549, 6.347, 16.711], [0.555, 0.363, 20.056], [2.981, 4.913, 11.619], [3.498, 9.428, 15.775], [7.221, 6.441, 14.689], [1.054, 7.292, 16.603], [7.02, 8.226, 19.602], [5.468, 1.894, 16.252], [3.854, 8.467, 12.013], [1.241, 4.045, 14.332], [3.325, 6.457, 13.018], [2.153, 10.254, 14.052], [8.943, -0.133, 14.224], [0.179, 10.066, 15.361], [5.663, 2.365, 14.102], [0.147, 0.905, 13.097], [4.833, 3.996, 16.704], [2.191, 1.639, 14.911], [5.647, 9.706, 15.563], [9.473, 9.158, 18.002]]}, "run_times": ["melt and quench of 2 cells with the learned potential PET-MAD, 64 runs (168 atoms): 2,762 to 5,632 s each on 4 vCPUs (AMD EPYC, Intel Xeon).", "r²SCAN relaxation, 128 runs (168 atoms): 359 to 2,607 s each on 16 vCPUs (AMD EPYC, Intel Xeon).", "HSE06 single point, 4 runs (168 atoms): 468 to 1,078 s each on 16 vCPUs (AMD EPYC, Intel Xeon)."]}